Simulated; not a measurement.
{"formula": "Ni2PdCu6", "space_group": "P-6m2", "property": "orbital make-up of the electronic states", "method": {"name": "r²SCAN, with Löwdin's projections of the states", "program": "our DFT code", "known_error": "In our tests on 61 crystals, our DFT code and VASP agreed within 0.05 eV on a centre and 1 point on a share nine times in ten, but another choice of orbitals often changes a share by 10 to 60% of itself, and typically moves a centre by 0.1 eV, or by 0.3 for an early metal's d and 0.7 for a metal's p."}, "notes": ["Our DFT code projects the states on free atoms' orbitals, made orthogonal by Löwdin's method, and our own script averages over energy, so counts and shares are approximate.", "A shell's centre is the mean energy of the middle 80% of its filled states, over all its element's atoms, and its marks are the means around their 10% and 90% points. Its count includes its share of the bonds, so a formally empty shell has one too.", "Energies are from the Fermi level, and states are counted down to −12 eV. A shell may have gaps between its marks, so its centre is a mean and needn't be a level. Weight in a distant band can pull a mark far out, and the centre too.", "Densities of states are of both spins, and are converged to about 5%, except beside narrow peaks and in dips. Those at the Fermi level are averaged over about 0.1 eV, so beside a steep edge they take in its tail.", "The rest of the states lies in shells that aren't named, such as most elements' outer s, or in no orbital, as between the atoms. Most metals' empty p shells aren't projected on, so their neighbours' counts and shares take in part of that weight."], "caution": "The crystal's structure or ground state is in some doubt; see the notes after the results.", "structure": {"cell": {"a": 2.545, "c": 19.01}, "sites": [["Ni", "2g", 0, 0, 0.3316], ["Pd", "1c", "1/3", "2/3", 0], ["Cu", "2g", 0, 0, 0.1176], ["Cu", "2h", "1/3", "2/3", 0.2254], ["Cu", "2h", "1/3", "2/3", 0.4372]], "relaxed_in": "r²SCAN", "starting_structure": "a calculated one from the Alexandria database"}, "values": {"filled_shells": {"Ni 3d": {"electrons_per_atom": 8.9, "centre_eV": -1.65, "lower_mark_eV": -3.7, "upper_mark_eV": -0.5}, "Pd 4d": {"electrons_per_atom": 9.3, "centre_eV": -3.28, "lower_mark_eV": -5.7, "upper_mark_eV": -1.0}, "Cu 3d": {"electrons_per_atom": 9.8, "centre_eV": -2.82, "lower_mark_eV": -4.3, "upper_mark_eV": -1.4}}, "states_at_the_fermi_level_per_eV_per_atom": 0.47, "mean_states_per_eV_per_atom_in_ranges_from_the_fermi_level": {"−1.5 to 0 eV": 1.39, "−0.3 to 0 eV": 0.54, "0 to 0.3 eV": 0.46, "0 to 1.5 eV": 0.35}, "shares_at_the_fermi_level_percent": {"Ni 3d": 45, "Cu 3d": 14, "Pd 4d": 12, "the rest": 30}, "states_at_the_fermi_level_per_eV_per_atom_of_its_element": {"Ni 3d": 0.94, "Pd 4d": 0.5, "Cu 3d": 0.098}}, "ground_state": {"method": "r²SCAN", "program": "our DFT code", "energy_above_hull_meV_per_atom": 120, "magnetic_order": "ferromagnetic", "kind_of_order_is_decided_in_this_method": false}, "notes_on_the_results": {"notes": ["Within 1.5 eV of the Fermi level the density of states, per eV and atom and averaged over about 0.1 eV, is highest (2.20) at the lower end of that range. Within 1.5 eV of the Fermi level it is lowest (0.26) at the upper end of that range.", "The remaining notes are on the crystal's structure and ground state.", "The magnetic order is undecided, since the lowest states are too close to rank with confidence. DFT often gives a metal weak moments that the real one lacks, so this one's may not be real."]}, "run_times": {"this_property": ["Our DFT code, r²SCAN single point with density of states (9 atoms, 768 k-points, 3,600-point k-mesh for the density of states, spin-polarised): 2.0 min on 16 vCPUs (Intel Xeon)."]}}